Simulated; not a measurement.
{"formula": "Ag2BeSnSe4", "space_group": "I-42m", "property": "phonon spectrum", "method": {"name": "harmonic phonons by finite displacements in r²SCAN+rVV10", "program": "The DFT code for the forces and phonopy 4.13 for the interpolation, with our own scripts for the force constants and sums", "known_error": "In our tests of r²SCAN on insulators without moments, the highest optical frequency at Γ, without any longitudinal shift, was typically 1.3% from the measured one (91 crystals) and the entropy at 298 K 1.2% (62), with nine in ten within about 6 and 4%, but one soft polar mode was 30% too low."}, "notes": ["The force constants are from frozen waves at 4 distinct wavevectors, on a superlattice that is at least 11 Å across. The softest waves were calculated again with more k-points.", "The band gap in r²SCAN+rVV10 is too small for Born charges, so the LO–TO splitting is left out near Γ, and the top of each band of modes may be too low. So may the highest frequency, and any gap between the bands may be too wide or not be real.", "The sums over the modes are given whether or not the crystal survives to each temperature, and leave out anharmonicity and thermal expansion.", "An instability between the calculated wavevectors could be missed, as could a weak one to a uniform strain.", "The Debye temperature is that of a Debye spectrum with the same mean frequency, and can lie far from the usual one, which rests on the sound waves.", "The dispersion's lines are in the reciprocal axes of the conventional cell, and run from Γ up to the wave that doubles the primitive cell. A point with * is interpolated, which is least sure for the lowest branches, and can make a real mode imaginary. Without the LO–TO splitting, its longitudinal modes may be too low at ζ = 0, and any interpolated point is less sure.", "Wavevectors q are in the reciprocal axes of the conventional cell.", "The values leave out spin–orbit coupling.", "The remaining notes are on the crystal's structure and ground state.", "The ground state's two gaps alone don't show whether spin–orbit coupling has inverted the bands.", "r²SCAN+rVV10 puts Cu's and Ag's filled d levels too high, so such a compound's gap is typically 0.6 to 1.1 eV too narrow, and can close."], "caution": "Some of these results are doubtful; see the notes after them.", "values": {"has_imaginary_modes": false, "highest_frequency_cm-1": 503, "optical_frequencies_at_gamma_cm-1": [39, 39, 48, 54, 54, 91, 137, 137, 146, 152, 160, 160, 184, 193, 197, 218, 218, 223, 409, 409, 498], "frequencies_at_zone_boundary_cm-1": {"q = (1/2, 1/2, 0)": [21, 28, 36, 43, 44, 49, 54, 68, 99, 129, 136, 138, 141, 160, 181, 185, 192, 195, 220, 221, 228, 411, 422, 501], "q = (1/2, 0, 1/2)": [25, 29, 40, 43, 54, 58, 81, 86, 99, 125, 136, 137, 159, 159, 174, 178, 185, 188, 213, 227, 234, 416, 423, 468], "q = (0, 0, 1)": [25, 25, 28, 41, 41, 54, 54, 74, 97, 113, 139, 139, 158, 158, 171, 185, 188, 199, 219, 219, 227, 414, 414, 503]}, "dispersion_cm-1": {"(ζ, 0, 0)": {"ζ = 0": [0, 0, 0, 39, 39, 48, 54, 54, 91, 137, 137, 146, 152, 160, 160, 184, 193, 197, 218, 218, 223, 409, 409, 498], "ζ = 1/4*": [20, 26, 39, 44, 47, 55, 63, 64, 90, 130, 140, 144, 152, 158, 167, 184, 189, 191, 214, 226, 226, 412, 416, 483], "ζ = 1/2*": [25, 32, 39, 45, 45, 62, 82, 86, 96, 126, 137, 141, 150, 163, 175, 178, 182, 190, 213, 228, 234, 416, 423, 468], "ζ = 3/4*": [26, 28, 33, 45, 48, 64, 66, 79, 95, 116, 141, 149, 152, 155, 171, 182, 184, 196, 217, 227, 227, 415, 419, 487], "ζ = 1": [25, 25, 28, 41, 41, 54, 54, 74, 97, 113, 139, 139, 158, 158, 171, 185, 188, 199, 219, 219, 227, 414, 414, 503]}, "(ζ, ζ, 0)": {"ζ = 0": [0, 0, 0, 39, 39, 48, 54, 54, 91, 137, 137, 146, 152, 160, 160, 184, 193, 197, 218, 218, 223, 409, 409, 498], "ζ = 1/8*": [16, 19, 33, 42, 45, 51, 54, 59, 90, 133, 138, 145, 149, 161, 163, 184, 191, 194, 219, 219, 226, 411, 412, 490], "ζ = 1/4*": [27, 33, 38, 46, 47, 49, 54, 83, 91, 129, 136, 139, 145, 162, 174, 187, 188, 189, 219, 220, 230, 414, 417, 483], "ζ = 3/8*": [27, 29, 38, 45, 45, 55, 58, 67, 98, 129, 135, 138, 142, 161, 183, 183, 189, 194, 220, 221, 229, 413, 421, 492], "ζ = 1/2": [21, 28, 36, 43, 44, 49, 54, 68, 99, 129, 136, 138, 141, 160, 181, 185, 192, 195, 220, 221, 228, 411, 422, 501]}, "(0, 0, ζ)": {"ζ = 0": [0, 0, 0, 39, 39, 48, 54, 54, 91, 137, 137, 146, 152, 160, 160, 184, 193, 197, 218, 218, 223, 409, 409, 498], "ζ = 1/4*": [11, 11, 27, 41, 41, 45, 53, 53, 90, 137, 137, 143, 154, 159, 159, 185, 194, 196, 218, 218, 224, 409, 409, 498], "ζ = 1/2*": [20, 20, 39, 44, 44, 51, 51, 52, 88, 134, 138, 138, 159, 159, 160, 186, 192, 196, 218, 218, 225, 411, 411, 501], "ζ = 3/4*": [24, 24, 32, 43, 43, 52, 52, 70, 90, 122, 139, 139, 158, 158, 167, 188, 188, 198, 218, 218, 226, 413, 413, 503], "ζ = 1": [25, 25, 28, 41, 41, 54, 54, 74, 97, 113, 139, 139, 158, 158, 171, 185, 188, 199, 219, 219, 227, 414, 414, 503]}}, "density_of_states": {"bin_width_cm-1": 40, "percent_of_modes": [12, 19, 6, 19, 18, 12, 0, 0, 0, 0, 8, 1, 3]}, "mean_frequency_cm-1": 163, "mean_frequency_by_element_cm-1": {"Ag": 75, "Be": 421, "Sn": 138, "Se": 149}, "debye_temperature_of_the_mean_frequency_K": 313, "widest_gap_cm-1": 175, "branch_groups": [{"branches": 9, "range_cm-1": [0, 99], "kinetic_energy_percent": {"Ag": 49, "Se": 32, "Sn": 17}}, {"branches": 9, "range_cm-1": [113, 199], "kinetic_energy_percent": {"Se": 80, "Ag": 17}}, {"branches": 3, "range_cm-1": [213, 234], "kinetic_energy_percent": {"Se": 58, "Sn": 42}}, {"branches": 2, "range_cm-1": [409, 423], "kinetic_energy_percent": {"Be": 95}}, {"branches": 1, "range_cm-1": [468, 503], "kinetic_energy_percent": {"Be": 94}}], "zero_point_energy_meV_per_atom": 30.3, "vibrational_free_energy_meV_per_atom": {"50 K": 29, "100 K": 22, "200 K": -3, "298 K": -39, "600 K": -191, "1000 K": -453}, "vibrational_entropy_J_per_K_mol_atoms": {"50 K": 7.9, "100 K": 17.1, "200 K": 30.5, "298 K": 39.5, "600 K": 56.2, "1000 K": 68.8}, "isochoric_heat_capacity_J_per_K_mol_atoms": {"50 K": 10.0, "100 K": 16.6, "200 K": 21.6, "298 K": 23.2, "600 K": 24.5, "1000 K": 24.8}, "isochoric_specific_heat_at_298_K_J_per_g_K": 0.281, "mean_on_site_force_constant_N_per_m": {"Ag": 53, "Be": 98, "Sn": 178, "Se": 124}, "rms_displacement_along_one_axis_at_298_K_Å": {"Ag": 0.194, "Be": 0.124, "Sn": 0.111, "Se": 0.127}, "rms_displacement_along_one_axis_at_0_K_Å": {"Ag": 0.057, "Be": 0.073, "Sn": 0.04, "Se": 0.046}, "rms_displacement_by_axis_at_298_K_Å": {"Ag": {"c": 0.153, "perpendicular to c": 0.211}, "Be": {"c": 0.132, "perpendicular to c": 0.119}, "Sn": {"c": 0.119, "perpendicular to c": 0.106}, "Se": {"c": 0.121, "perpendicular to c": 0.129}}}, "structure": {"cell": {"a": 5.52, "c": 12.643}, "sites": [["Ag", "4d", 0, 0.5, 0.25], ["Be", "2a", 0, 0, 0], ["Sn", "2b", 0, 0, 0.5], ["Se", "8i", 0.2254, 0.2254, 0.1116]], "relaxed_in": "r²SCAN+rVV10", "starting_structure": "a calculated one, made by putting other elements into a structure from the Materials Project or the Crystallography Open Database and relaxing it with the learned potential PET-OMat"}, "ground_state": {"method": "r²SCAN+rVV10", "program": "dft", "energy_above_hull_meV_per_atom": 54, "magnetic_order": "none"}, "notes_on_the_results": {"notes": ["With so small a gap the electrons are smeared by 0.15 eV, as a metal's are, which can put some of them across it.", "The zone's boundary is listed only where a wave doubles the cell. The softest mode there has 73% of its kinetic energy on Ag and 27% on Se, and moves the atoms mostly perpendicular to c. Ag moves furthest."]}, "run_times": {"this_property": ["r²SCAN+rVV10 single point (8 atoms, 512 k-points): 24 s on 4 vCPUs (AMD EPYC).", "r²SCAN+rVV10 single point, 59 runs: from 22 s (8 atoms, 1,152 k-points) to 3.2 min (16 atoms, 576 k-points) on 16 vCPUs (AMD EPYC), summing to 94 min.", "phonopy, phonon spectrum and thermal properties from given force constants (8 atoms): 2 s on 4 vCPUs (Intel Xeon).", "phonopy, phonon density of states from given force constants (8 atoms): 2 s on 4 vCPUs (Intel Xeon).", "phonopy, phonon dispersion from given force constants (8 atoms): 2 s on 4 vCPUs (Intel Xeon).", "Together these used 25 vCPU-hours."]}}